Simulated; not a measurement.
{"formula": "CsMgH3", "space_group": "R-3m", "property": "point defect", "of": {"defect": "K on Cs's site", "site": ["Cs", "3a", 0, 0, 0]}, "method": {"name": "r²SCAN supercell at one k-point, searched from several starting structures in PBEsol, corrected for its size, and set against HSE06's band edges", "program": "VASP 6.6.1, with our DFT code for the band edges and the permittivity, and pydefect 0.10.1 for the correction"}, "notes": ["The remaining notes are on the crystal's structure and ground state.", "The measured crystal that matches it was made under high pressure, and may be only metastable at normal pressure.", "The gap in r²SCAN is typically 20 to 30% too narrow, by our tests."], "caution": "Some of these results are doubtful; see the notes after them.", "values": {"host_band_gap_eV": 3.67, "stable_charges": [2, 0], "further_charges_may_be_stable": true, "transition_levels": [{"charges": "+2/0", "above_valence_band_eV": 0.78, "below_conduction_band_eV": 2.89}], "formation_energy_with_fermi_level_at_valence_band_top_eV": {"+2": -1.3, "0": 0.27}, "formation_energy_with_fermi_level_in_mid_gap_eV": 0.27, "growth_for_these_energies": {"chemical_potentials_from_elements_at_0_K_eV": {"K": -0.58, "Cs": -0.45}, "in_equilibrium_with": ["elemental Mg", "solid Cs₄Mg₃H₁₀ from the Materials Project", "solid KMgH₃ from the Materials Project"]}}, "structure": {"cell": {"a": 6.232, "c": 22.249}, "sites": [["Cs", "3a", 0, 0, 0], ["Cs", "6c", 0, 0, 0.2132], ["Mg", "3b", 0, 0, 0.5], ["Mg", "6c", 0, 0, 0.3791], ["H", "9e", 0.5, 0, 0], ["H", "18h", 0.1362, 0.8638, 0.5591]], "relaxed_in": "r²SCAN", "starting_structure": "a measured one, of the deuterated compound, from the Crystallography Open Database"}, "ground_state": {"method": "r²SCAN", "program": "our DFT code", "energy_above_hull_meV_per_atom": 0, "magnetic_order": "none"}, "notes_on_the_results": {"notes": ["Charges from +2 to −2 were calculated, in a supercell of 60 atoms whose images lie 10.3 Å apart. There, at one mean-value k-point, away from Γ, VASP relaxed 18 defect structures with PBEsol, and then, with r²SCAN, the best at each charge that the defect held. A relaxation stops, often at its first step in the second functional, once it is predicted to gain under 4 meV more in the first or 8 meV in the second, and that gain is counted. One that runs out of steps may have up to 50 meV left. The size correction (after Kumagai and Oba) uses a static permittivity of 7.9. Of two sites it is on the one that is lowest at a charge of 0, by 0.05 eV in PBEsol. Its other charges were started only there, and on another site its levels may differ.", "Aligned by the mean electrostatic potential, HSE06's valence-band top lies 0.41 eV below r²SCAN's, and its conduction-band bottom 0.02 eV above r²SCAN's, whose gap is 3.25 eV with the supercell's settings. Unless it is said below, a deep level stays put while those edges move, so its depth changes by that edge's shift.", "The level (+2/0) takes more than one electron at once (negative U), and there the charge +1 lies 0.28 eV higher with its hole self-trapped (and its self-interaction taken out).", "At a charge of 0, it has 12 H at 3.06 to 3.21 Å and 6 Mg at 3.71 Å, where Cs had 12 H at 3.12 to 3.20 Å and 6 Mg at 3.74 Å. At a charge of +2, it has 9 H at 2.65 to 3.16 Å and 3 Mg at 3.40 to 3.53 Å, where Cs had 12 H at 3.12 to 3.20 Å and 6 Mg at 3.74 Å (of which 3 Mg are now 4.17 to 4.63 Å away and 3 H are now 3.40 to 3.43 Å away), and lies 0.4 Å off the site, and 2 H atoms have moved 1.4 to 1.5 Å towards the defect's site, and two H have formed a bond of 0.77 Å.", "By these energies the crystal can't form from H₂ at 1000 K and 1 bar (−0.71 eV for H), so the growth that needs the least of that gas is taken, whether or not it is the best.", "The following capture's numbers are only for information, and aren't settled, since one of its two states is never stable. At a charge of +1 the defect can capture an electron from the conduction-band bottom, which frees 3.17 eV. The atoms then rearrange, by 5.7 amu^½ Å in mass-weighted distance, and give 3.07 eV to phonons, so the emission peaks at 0.10 eV. Of that relaxation, 0.31 eV is the correction for the cell's size, mostly for the ions' polarisation beyond it. The motion and its forces are only those within the cell. An atom moves by 1.5 Å or more, so that distance is too long if a like site lies nearer. By the forces that set off that motion, the phonons' mean energy is 43 meV, and so the Huang–Rhys factor is 72. That makes the band 0.85 eV wide at half its height in the cold, and 1.04 eV at 300 K. The two states' parabolas cross 0.00 eV up, which is the classical barrier to capture without light. Any error in HSE06's gap passes into these energies. This capture is at the level (+1/0), 0.50 eV above the valence-band top and 3.17 eV below the conduction-band bottom. That isn't among the levels above, since the state at a charge of +1 misses being stable by 0.28 eV where it comes nearest. In that state the hole traps itself. Two H that were 2.55 Å apart move by 1.6 and 3.4 Å, and join into H₂ with a bond of 0.76 Å. The unpaired electron lies in and around the two sites that they came from, and the two H have 8% of the part of its orbital that lies within spheres about the atoms.", "At a charge of +1 the hole is trapped on the sites of two H that were 2.55 Å apart and have joined into H₂, and its level is taken to move with the valence-band top. The orbital beside those two H is unlike the valence band's, so a better functional would move the two differently, and the energy is less certain than usual. Zero-point motion, which is large for H, is left out.", "Where this defect's charge is +2, an atom has left its site, or a carrier lies some way off, so the defect has no clear centre. The size correction's point charge is then put at whichever of several places, among the defect's parts, makes the correction largest. One point charge describes so extended a defect only roughly, so that energy and its levels are less sure.", "The charge +1 misses being stable by hardly more than its level is taken to move, if at all, so it may be stable, and the negative U isn't settled.", "With the Fermi level at the valence-band top, the formation energy is −0.23 eV at a charge of +1. By these runs that charge is never stable.", "With the Fermi level less than 0.65 eV above the valence-band top its energy is below zero, so it would form until it had pushed the Fermi level back.", "By this method, but for the move of the valence-band top to HSE06's, the last hole at a charge of +2 is bound hardly more deeply, if at all, than one that traps itself in the perfect crystal, which gains 0.42 eV with its self-interaction avoided. So it may belong or pass to the host, and that charge may not be stable. An electron that might trap itself beside it wasn't sought. This K has no valence electron left to give once the defect's charge is 0, so at +2 the further holes are on the host's atoms. Only the nearest neighbours are listed, so longer bonds may be left out. HSE06 often makes so wide a gap too narrow, by a few tenths of an eV or, in the widest, by over 2 eV, so levels may lie further from one edge or both than is given, and one just inside the true gap may be missed. The edges' error also passes into the formation energies of charged states, and of those with a shallow or localised carrier.", "Another form of this crystal is 3 meV per atom lower, so this one may be unstable to a distortion that this supercell can't hold."], "on_the_method": {"known_error": "This sort of defect wasn't checked systematically, but donors' levels deeper than 0.1 eV were 0.4 eV from measured ones on average, and anion vacancies' 0.6 eV; formation energies were 0.5 eV off for Schottky and Frenkel pairs, nearly all in halides, and a like calculation of neutral oxygen vacancies was 0.8 eV off."}}, "run_times": {"this_property": ["Our DFT code, r²SCAN single point (15 atoms, 49 k-points): 6 s on 4 vCPUs (Intel Xeon).", "Our DFT code, HSE06 single point with band energies (15 atoms, 25 k-points, bands at 2 k-points): 21 s on 16 vCPUs (AMD EPYC).", "Our DFT code, r²SCAN single point with band energies (15 atoms, 108 k-points, bands at 4 k-points): 10 s on 4 vCPUs (Intel Xeon).", "Our DFT code, r²SCAN DFPT Γ-point phonons, permittivity and Born charges with their ground state (15 atoms, 49 k-points, further k-points of its own for the field's response): 17 s on 16 vCPUs (AMD EPYC).", "pydefect, finite-size charge corrections, 26 runs: 2 to 4 s each on 4 vCPUs (Intel Xeon), summing to 66 s.", "Its runs, timed or not, include those on the perfect crystal, and any on an element, but not those behind its hull of competing phases."]}}